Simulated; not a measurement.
{"formula": "ScCrO3", "space_group": "Pnma", "property": "altermagnetism and spin splitting", "method": {"name": "r²SCAN+U (U = 1 eV on Cr)", "program": "dft", "known_error": "Its classing of a given order agreed with a second analysis for all 137 antiferromagnets in our tests, and r²SCAN overstated the largest splitting by 40% in the one metal that we set against photoemission (Yang et al., arXiv:2405.12575)."}, "notes": ["In the calculated order, spins are opposed in all of the Cr–Cr pairs at 3.67 Å and in none at 3.70 Å. The real crystal's pattern can be another.", "A mean splitting is over a k-mesh with points where symmetry allows no splitting, which in our tests made it typically 5% too low, and can hide most of a small one.", "The search can miss an order that alternates from cell to cell, which would be no altermagnet. In our tests on 166 altermagnets that such a search had put below all other sorts of order, a missed one cut that lead by over 25% in a quarter of them, and lay below the altermagnet in two.", "The remaining notes are on the crystal's structure and ground state.", "In our tests on oxides, the gap in r²SCAN with a U missed measured ones by 0.5 eV on average, and was about as often too wide as too narrow.", "r²SCAN+U can choose the wrong magnetic order, or give one to a crystal that really has none."], "structure": {"cell": {"a": 5.359, "b": 7.403, "c": 5.025}, "sites": [["Sc", "4c", 0.0717, 0.25, 0.4749], ["Cr", "4a", 0, 0, 0], ["O", "4c", 0.4395, 0.25, 0.6387], ["O", "8d", 0.191, 0.57, 0.6846]], "relaxed_in": "r²SCAN+U (U = 1 eV on Cr)", "starting_structure": "a calculated one from the Materials Project"}, "values": {"is_altermagnet": true, "largest_spin_moment_within_a_sphere_μB": 2.36, "wave_type": "d", "mean_splitting_in_the_top_1_eV_of_filled_states_eV": 0.022, "mean_splitting_in_the_bottom_1_eV_of_empty_states_eV": 0.046, "largest_splitting_in_those_filled_states_eV": 0.136, "is_clearly_below_other_sorts_of_order": true, "best_other_order_less_best_altermagnet_meV_per_magnetic_atom": 1.7}, "measured": ["Measured: ordered moment 2.7 μB (for Cr, 1.5 K, neutron powder diffraction).", "Measured: ordered moment 2.7 μB (for Cr, at 1.5 K, by neutron diffraction, on a powder)."], "ground_state": {"method": "r²SCAN+U", "program": "dft", "energy_above_hull_meV_per_atom": 23, "magnetic_order": "antiferromagnetic"}, "notes_on_the_results": {"notes": ["It is an altermagnet, of d-wave type. No translation or inversion takes one spin's atoms to the other's, but a twofold screw rotation does. So the two spins' bands are split, with a sign that changes across two surfaces through Γ. Of the orders that were searched, the best that isn't an altermagnet lies 1.7 meV per Cr higher. That compares the best order of each sort on the structure and k-points of the search's rougher runs, and so leaves out what each gains by relaxing.", "The splittings leave out spin–orbit coupling, and are between each band and the same band of the other spin at its k-point. The largest splitting found in the top 1 eV of the filled states is 0.14 eV, between −0.72 and −0.59 eV from the valence top, at a point near k = (0.2, 0, 0.25). Bands are paired in order of energy, which understates a splitting where they cross. Here k is in the reciprocal axes of the conventional cell."]}}